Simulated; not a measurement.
{"formula": "ZnSiO3", "space_group": "Pbca", "property": "band gap under pressure", "method": {"name": "r²SCAN, from cells of slightly less and more volume with the shape and atoms relaxed, at 0 K", "program": "dft", "known_error": "In our tests of r²SCAN on nine mostly stiff crystals without moments, the gap's dE/d ln V was on average 1.0 eV from the measured one and its dE/dP 7 meV per GPa, though a soft crystal's error per GPa can be many times that."}, "notes": ["The remaining notes are on the crystal's structure and ground state.", "The measured crystal that matches it was made under high pressure, and may be only metastable at normal pressure.", "The gap in r²SCAN is typically 20 to 30% too narrow, by our tests."], "values": {"gap_slope_with_pressure_meV_per_GPa": 20.6, "gap_slope_with_log_volume_eV": -1.3, "least_direct_gap_slope_with_log_volume_eV": -1.31, "hydrostatic_bulk_modulus_GPa": 62.9}, "measured": ["Measured on Zn2Si2O6 (high-pressure P21/c clinopyroxene): bulk modulus 68 GPa (K0 of high-pressure phase).", "Measured on ZnSiO3 (ilmenite): bulk modulus 216 GPa (K' assumed 4, static compression XRD)."], "structure": {"cell": {"a": 5.295, "b": 18.203, "c": 9.198}, "sites": [["Zn", "8c", 0.0857, 0.1262, 0.1415], ["Zn", "8c", 0.0889, 0.1237, 0.4852], ["Si", "8c", 0.0951, 0.7251, 0.6643], ["Si", "8c", 0.2186, 0.0272, 0.8339], ["O", "8c", 0.0663, 0.552, 0.715], ["O", "8c", 0.0974, 0.6852, 0.1662], ["O", "8c", 0.1234, 0.6882, 0.5057], ["O", "8c", 0.161, 0.1966, 0.757], ["O", "8c", 0.2114, 0.5675, 0.985], ["O", "8c", 0.2211, 0.5623, 0.3392]], "relaxed_in": "r²SCAN", "starting_structure": "a measured one from the Crystallography Open Database"}, "ground_state": {"method": "r²SCAN", "program": "dft", "energy_above_hull_meV_per_atom": 29, "band_gap_eV": 4.2, "magnetic_order": "none"}, "notes_on_the_results": {"notes": ["With 2% less and more volume (steps of 0.02 in ln V), and the shape and atoms relaxed, the pressure changes by +1.41 and −1.10 GPa, which is a bulk modulus of 62.9 GPa. Each 1% of volume changes a by 0.26%, b by 0.25% and c by 0.49%.", "The r²SCAN gap changes by +28 meV when squeezed and by −24 meV when stretched, so dE/d ln V is −1.30 eV and dE/dP is 20.6 meV per GPa.", "The gap stays direct, so the least direct gap has nearly the same slope."]}, "run_times": {"this_property": ["r²SCAN relaxation in a fixed cell, 8 runs (80 atoms, 40 k-points): from 70 s (6 steps) to 2.5 min (2 steps) on 16 vCPUs (Intel Xeon), summing to 12 min.", "r²SCAN single point with band energies, 3 runs (80 atoms, 12 k-points): from 29 s (bands at 31 k-points) to 40 s (bands at 24 k-points) on 16 vCPUs (Intel Xeon), summing to 1.7 min.", "Together these used 3.8 vCPU-hours."]}}